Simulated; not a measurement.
{"formula": "Pd2PtAg", "space_group": "Cmmm", "property": "Bader charges", "method": {"name": "r²SCAN, with Bader's analysis of the density", "program": "our DFT code", "known_error": "In our tests on over 100 crystals, our DFT code's and VASP's mean charges of an element differed by 0.01 e in the median, and by about 0.3 e at most, in perchlorates, where our DFT code's match a calculation with all the electrons."}, "notes": ["A Bader charge is not an oxidation state: in a salt it's usually smaller, and in an alloy it also counts how the atoms share the space.", "Our own script averages the atoms' charges, and gives any maximum of the density on a bond between two like atoms of a non-metal or metalloid to those atoms.", "Electrons between the atoms, as in an electride, count as an atom's unless the density has a maximum there.", "The values leave out spin–orbit coupling."], "structure": {"cell": {"a": 5.629, "b": 7.932, "c": 2.767}, "sites": [["Pd", "4e", 0.25, 0.25, 0], ["Pt", "2c", 0.5, 0, 0.5], ["Ag", "2d", 0, 0, 0.5]], "relaxed_in": "r²SCAN", "starting_structure": "a calculated one, made by putting other elements into a structure from the Materials Project or the Crystallography Open Database and relaxing it with the learned potential PET-OMat"}, "values": {"mean_charges_e": {"Pd": 0.02, "Pt": -0.23, "Ag": 0.2}, "mean_basin_volumes_Å3": {"Pd": 15.0, "Pt": 17.2, "Ag": 14.5}}, "ground_state": {"method": "r²SCAN", "program": "our DFT code", "energy_above_hull_meV_per_atom": 0, "magnetic_order": "none"}, "run_times": {"this_property": ["Our DFT code, r²SCAN single point with Bader charges (4 atoms, 3,264 k-points): 31 s on 4 vCPUs (AMD EPYC)."]}}